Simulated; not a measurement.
{"formula": "Rb4AgPu3O12", "space_group": "I4/m", "property": "magnetic ordering temperature, exchange couplings and magnons", "method": {"name": "r²SCAN+U (U = 1 eV on Pu) fit to collinear orders' energies, with a classical Monte Carlo", "program": "The DFT code and UppASD 6.0.2", "known_error": "Our tests had too few crystals with such spins to give its error."}, "notes": ["These values belong to the calculated collinear order, which may well not be the real one, and another order would have others.", "The couplings are from the energies of collinear orders, with the relaxed crystal held. 21 runs were made, in cells of up to 40 atoms. The k-meshes have 18 to 27 points.", "The Curie–Weiss temperature is much rougher than an ordering temperature, and can have the wrong sign where couplings compete.", "With a U the couplings and magnons may still be too strong. Classical spins order too low, which can hide that in the temperature.", "An element's sites are numbered as they come in the structure.", "The remaining notes are on the crystal's structure and ground state.", "With spin–orbit coupling a gap in r²SCAN+U is usually too narrow, so it needn't be nearer the real one than the gap without.", "r²SCAN+U can choose the wrong magnetic order, or give one to a crystal that really has none.", "With a U, an order of the f orbitals can distort a crystal far more than it really does."], "caution": "The crystal's structure or ground state is in some doubt; see the notes after the results.", "values": {"curie_temperature_K": null}, "structure": {"cell": {"a": 8.654, "c": 8.621}, "sites": [["Rb", "8f", 0.25, 0.25, 0.25], ["Ag", "2a", 0, 0, 0], ["Pu", "2b", 0, 0, 0.5], ["Pu", "4c", 0, 0.5, 0], ["O", "4d", 0, 0.5, 0.25], ["O", "4e", 0, 0, 0.2817], ["O", "8h", 0.0027, 0.2863, 0], ["O", "8h", 0.2598, 0.4984, 0]], "relaxed_in": "r²SCAN+U (U = 1 eV on Pu)", "starting_structure": "a calculated one from the Alexandria database"}, "ground_state": {"method": "r²SCAN+U", "program": "dft", "energy_above_hull_meV_per_atom": 3, "magnetic_order": "ferrimagnetic", "kind_of_order_is_decided_in_this_method": false}, "notes_on_the_results": {"notes": ["Because of the f moments of Pu, none of the figures below is given as a value.", "They are fitted to E = −Σ J e·e over pairs of unit vectors, so a positive J favours parallel spins. There are 12 couplings, out to 8.7 Å, which take in those of longer bonds. Of the couplings, 6 are too small to tell from none, and taken as none. The fit misses the energies by 0.03 meV per spin, where those energies span 7.7 meV per spin. With only 7 of the couplings it misses by 0.10, so the others may be standing in for something else, and the results are rough. The spins are Pu2 2.0 and Pu1 1.0 μB, by the orders' net moments. Spin–orbit coupling is left out, and the functional describes the f moments of Pu badly, so what follows may be far from the truth.", "The chief couplings in meV, each with the first atom's number of such neighbours and how their spins lie: Pu2–Pu2 +4.64 (2 at 4.31 Å, parallel), −0.14 (4 at 6.12 Å, parallel), +0.11 (2 at 8.65 Å, parallel); Pu2–Pu1 −0.25 (2 at 4.33 Å, opposed), −0.29 (4 at 6.11 Å, opposed); Pu1–Pu1 −0.21 (4 at 8.65 Å, parallel).", "All of one atom's couplings add up to: Pu2 +10.6, Pu1 +2.51 meV. In such a sum each counts as positive where it favours this order. In the model, parallel spins lie 2.2 meV per spin above this order, with the structure held.", "In the model this order is stable against every small turn, so no spiral, canting or other order lies lower.", "In a classical Monte Carlo (UppASD) it orders at 12 K, against 39 K in mean field. The Curie–Weiss temperature is +25 K for these classical spins. In a ferrimagnet the Curie–Weiss temperature describes only the susceptibility far above the transition, and says little about the transition itself.", "Magnons, by UppASD's linear spin-wave theory without anisotropy: their band is 20 meV wide, and the stiffness D of ħω = Dq² is 23 meV Å², the geometric mean of three principal values that run from 9.0 to 140. That is an exchange stiffness A of 0.08 pJ/m.", "With the same couplings, quantum spins that all had one S would have mean-field and Curie–Weiss temperatures (S + 1)/S times as large as these classical ones. But the model's moments differ in size, and if the real spins do too, no such factor holds.", "The remaining notes are on the crystal's structure and ground state.", "The crystal's structure is within 0.1 Å of space group I4/mmm.", "The crystal's relaxation began in space group Im-3m with 20 atoms in the primitive cell, and didn't keep that symmetry.", "The ground state's moments on plutonium are the spins alone, without the orbital moments that spin–orbit coupling brings. The real moments on plutonium, and their order, may be quite different, or they may vanish.", "The magnetic order is undecided, since the lowest states are too close to rank with confidence."]}, "run_times": {"this_property": ["r²SCAN+U single point, 3 runs (20 atoms, 3×3×3 k-mesh, spin-polarised): 28 to 95 s each on 4 vCPUs (Intel Xeon), summing to 2.5 min.", "r²SCAN+U single point, 18 runs (40 atoms, spin-polarised): from 23 s (3×3×3 k-mesh) to 1.8 min (18 k-points) on 16 vCPUs (Intel Xeon), summing to 22 min.", "UppASD, classical Heisenberg Monte Carlo temperature scan with the model's ground state and spin waves (3 spins and 22 couplings per cell, supercells of some thousands of spins): 23 s on 16 vCPUs (AMD EPYC).", "Together these used 6.0 vCPU-hours."]}}